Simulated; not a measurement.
{"formula": "NaAg5F8", "space_group": "C2", "property": "electric field gradients and quadrupole couplings", "method": {"name": "r²SCAN", "program": "dft", "known_error": "In our tests on 74 crystals, none a known magnet or with a U, 83 quadrupole couplings lay typically 10% from the measured ones, but small ones can be far off, and in four salts with nearly degenerate d orbitals Fe's Mössbauer splittings were mostly 1.6 to 3 times too large."}, "notes": ["The gradients are for atoms at rest. Vzz is the tensor's principal value of largest size. A coupling is the size of eQVzz/h, for the isotope's tabulated quadrupole moment Q (Stone, IAEA, INDC(NDS)-0833, 2021). A site's number counts its element's sites in the structure's order.", "The gradients are those of the magnetic state, whose order, uneven filling of the orbitals or slight distortion can give a site a gradient or an asymmetry that the structure's symmetry forbids. Where it makes a site's atoms differ, the largest is given. An NQR line leaves out the hyperfine field of that order, which would split it.", "The remaining notes are on the crystal's structure and ground state.", "r²SCAN can choose the wrong magnetic order, or give one to a crystal that really has none."], "caution": "The crystal's structure or ground state is in some doubt; see the notes after the results.", "structure": {"cell": {"a": 9.962, "b": 6.89, "c": 6.957, "beta": 129.02}, "sites": [["Na", "2a", 0, 0, 0], ["Ag", "2b", 0, 0.1627, 0.5], ["Ag", "4c", 0.1368, 0.5803, 0.8944], ["Ag", "4c", 0.241, 0.8415, 0.5693], ["F", "4c", 0.0655, 0.2744, 0.8646], ["F", "4c", 0.0822, 0.8821, 0.7763], ["F", "4c", 0.1624, 0.6443, 0.219], ["F", "4c", 0.1987, 0.5282, 0.6561]], "relaxed_in": "r²SCAN", "starting_structure": "a calculated one from the Alexandria database"}, "values": {"sites": {"Na": {"Vzz_1e21_V_per_m2": -0.75, "asymmetry": 0.16, "Vzz_axis": "at 24° to its shortest bond (to F)", "isotope": "23Na", "quadrupole_coupling_size_MHz": 1.9, "highest_NQR_line_MHz": 0.953}, "Ag1": {"Vzz_1e21_V_per_m2": -6.6, "asymmetry": 0.45}, "Ag2": {"Vzz_1e21_V_per_m2": -13.4, "asymmetry": 0.48}, "Ag3": {"Vzz_1e21_V_per_m2": -3.59, "asymmetry": 0.3}, "F1": {"Vzz_1e21_V_per_m2": 5.39, "asymmetry": 0.53}, "F2": {"Vzz_1e21_V_per_m2": 8.13, "asymmetry": 0.25}, "F3": {"Vzz_1e21_V_per_m2": 8.33, "asymmetry": 0.32}, "F4": {"Vzz_1e21_V_per_m2": 10.3, "asymmetry": 0.45}}}, "ground_state": {"method": "r²SCAN", "program": "dft", "energy_above_hull_meV_per_atom": 12, "magnetic_order": "antiferromagnetic", "kind_of_order_is_decided_in_this_method": false}, "notes_on_the_results": {"notes": ["The remaining notes are on the crystal's structure and ground state.", "The crystal's relaxation began in space group I-4 with 14 atoms in the primitive cell, and didn't keep that symmetry.", "The magnetic order is undecided, since a start with parallel spins from this structure ends lower.", "Against the structure on which the magnetic orders were first compared, the lowest one's relaxation strains the crystal by up to 8.9% and shifts atoms by up to 0.32 Å.", "Relaxed from the crystal's structure, a start with parallel spins ends as low or lower, so the magnetic order is in doubt.", "Without a U, the gap in r²SCAN of a compound with moments on an open d shell can be several times too narrow."]}, "run_times": {"this_property": ["r²SCAN single point with electric field gradients (14 atoms, 500 k-points, spin-polarised): 3.4 min on 16 vCPUs (Intel Xeon)."]}}